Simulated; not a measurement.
{"formula": "BiInO3", "space_group": "R3c", "property": "elastic stiffness", "method": {"name": "r²SCAN, from the stresses under strains of about 1% with the atoms relaxed, at 0 K", "program": "dft", "known_error": "In our tests of r²SCAN on semiconductors and insulators without moments, the bulk modulus was typically 6% from the measured one (167 crystals), and the shear modulus 4%, mostly too high (57)."}, "notes": ["The constants are the independent ones, in Voigt's notation, with x along a and y in the plane of a and b.", "The first three moduli are a polycrystal's, as Hill's means of Reuss's and Voigt's bounds, and they give the sound speeds and the Debye temperature. The hydrostatic bulk modulus is a single crystal's, in the limit of zero pressure. The minimum conductivity is Cahill's estimate of what vibrations alone would carry in the same solid fully disordered, at high temperature, and isn't the crystal's.", "An elastically stable crystal can still have unstable vibrations.", "The values leave out spin–orbit coupling.", "The remaining notes are on the crystal's structure and ground state.", "With spin–orbit coupling a gap in r²SCAN is usually too narrow, so it needn't be nearer the real one than the gap without."], "caution": "Some of these results are doubtful; see the notes after them.", "structure": {"cell": {"a": 5.862, "c": 14.612}, "sites": [["Bi", "6a", 0, 0, 0], ["In", "6a", 0, 0, 0.2165], ["O", "18b", 0.0931, 0.3679, 0.2753]], "relaxed_in": "r²SCAN", "starting_structure": "a calculated one from the Alexandria database"}, "values": {"bulk_modulus_GPa": 88.2, "shear_modulus_GPa": 31.5, "young_modulus_GPa": 84.5, "poisson_ratio": 0.34, "elastically_stable": true, "elastic_constants_GPa": {"C11": 171, "C12": 108, "C13": 41.2, "C33": 115, "C44": 32.6, "C14": 17.0}, "density_g_per_cm3": 8.52, "hydrostatic_bulk_modulus_GPa": 83.3, "bulk_modulus_bounds_GPa": [83.3, 93.2], "shear_modulus_bounds_GPa": [25.9, 37.1], "universal_anisotropy_index": 2.3, "bulk_over_shear_modulus": 2.8, "young_moduli_along_x_y_z_GPa": [76.5, 76.5, 102], "linear_compressibilities_along_x_y_z_per_TPa": [2.56, 2.56, 6.88], "longitudinal_sound_speed_km_per_s": 3.91, "transverse_sound_speed_km_per_s": 1.92, "mean_sound_speed_km_per_s": 2.16, "debye_temperature_K": 264, "minimum_lattice_thermal_conductivity_W_per_m_K": 0.73}, "ground_state": {"method": "r²SCAN", "program": "dft", "energy_above_hull_meV_per_atom": 31, "magnetic_order": "none"}, "notes_on_the_results": {"notes": ["The crystal is so anisotropic that its polycrystal's shear modulus, and what follows from that, is only a rough guide.", "The remaining notes are on the crystal's structure and ground state.", "Without spin–orbit coupling, a wide gap in r²SCAN of an oxide of Bi is typically within about 10% of the measured edge of absorption."]}, "run_times": {"this_property": ["r²SCAN relaxation in a fixed cell for the elastic constants, 4 runs (10 atoms, 5×5×5 k-mesh): from 13 s to 21 s (both of those: 5 steps) on 16 vCPUs (AMD EPYC), summing to 66 s.", "r²SCAN relaxation in a fixed cell for the elastic constants (10 atoms, 5×5×5 k-mesh, 1 step): 9 s on 4 vCPUs (AMD EPYC).", "Together these used 18 vCPU-minutes."]}}